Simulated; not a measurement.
{"formula": "MnPS3", "space_group": "C2/m", "property": "surface energy and band edges", "of": {"face": "(1 1 -2)", "termination": "S (out of PS), with S at 1.01 Å, Mn at 1.27 Å, P (out of PS) at 1.43 Å and S at 2.02 Å beneath it as cut"}, "method": {"name": "r²SCAN+rVV10 on a slab, with HSE06 for the band edges that are marked so", "program": "dft", "known_error": "Magnets with a gap are untested, and on ten faces of other crystals ionisation energies were on average 0.8 eV too low in r²SCAN and 0.4 eV off in HSE06, and up to 1.7 and 1.1 too low."}, "notes": ["The slab was started in the crystal's magnetic order, and no other was tried at the face.", "Layers, chains or molecules can stay where the learned potential left them, with forces under the limit, so the outer atoms' moves are unsure.", "The moments are sizes, for each element's outermost atoms, however deep those lie. Each is within a sphere whose radius is about 0.4 of its atom's shortest bond, so a change in that bond at the face changes the value by that alone.", "The cut isn't flat, but goes round some atoms.", "The cut breaks 6.1 Mn–S (2.60 Å) bonds per nm², for the two new faces together.", "The slab's atoms weren't shaken in DFT, so any distortion that orders the orbitals at the face may have been missed. In our tests with a U on six faces whose ions have a choice of orbitals, shaking lowered two surface energies, by 12 and 23%.", "The slab is bare and stoichiometric. A learned potential (PET-OMat) chose its cut and starting positions, from which r²SCAN+rVV10 relaxed it, with its middle held. A reconstruction may have been missed.", "The remaining notes are on the crystal's structure and ground state.", "Without a U, the gap in r²SCAN+rVV10 of a compound with moments on an open d shell can be several times too narrow.", "r²SCAN+rVV10 can choose the wrong magnetic order, or give one to a crystal that really has none."], "values": {"surface_energy_J_per_m2": 0.39, "ionisation_energy_eV": 5.87, "electron_affinity_eV": 3.99, "ionisation_energy_hse06_eV": 6.45, "electron_affinity_hse06_eV": 3.51, "gap_at_face_eV": 1.88, "tensile_surface_stress_averaged_over_directions_N_per_m": 0.2, "outer_atoms_move_out_from_slab_middle_A": {"S": -0.02}, "moment_within_spheres_of_topmost_atoms_μB": {"Mn": 4.23}, "their_moment_within_spheres_in_the_crystal_μB": {"Mn": 4.33}}, "structure": {"cell": {"a": 6.03, "b": 10.45, "c": 6.781, "beta": 107.02}, "sites": [["Mn", "4g", 0, 0.1673, 0], ["P", "4i", 0.4438, 0, 0.8305], ["S", "4i", 0.2558, 0, 0.248], ["S", "8j", 0.2449, 0.3373, 0.2497]], "relaxed_in": "r²SCAN+rVV10", "starting_structure": "a calculated one from the Materials Project", "slab": {"atoms": 60, "thickness_A": 18.7, "surface_cell": {"a": 6.03, "b": 10.92, "gamma": 95.2}}}, "ground_state": {"method": "r²SCAN+rVV10", "program": "dft", "energy_above_hull_meV_per_atom": 0, "magnetic_order": "antiferromagnetic"}, "run_times": {"this_property": ["The learned potential PET-OMat, first guess at the structure, which DFT may not use (10 atoms): 9 s on 4 vCPUs (Intel Xeon).", "The learned potential PET-OMat, screening and relaxations of candidate slabs, 3 runs (at most 96 atoms): from 99 s (1 face) to 3.5 min (15 faces) on 16 vCPUs (AMD EPYC), summing to 6.8 min.", "r²SCAN+rVV10 relaxation in a fixed cell, 6 runs (spin-polarised, cell with vacuum): from 18 s (20 atoms, 9 k-points, 4 steps) to 72 s (60 atoms, 6 k-points, 4 steps) on 16 vCPUs (AMD EPYC), summing to 4.7 min.", "r²SCAN+rVV10 single point, 8 runs (spin-polarised, cell with vacuum): from 14 s (20 atoms, 16 k-points) to 60 s (60 atoms, 8 k-points) on 16 vCPUs (AMD EPYC), summing to 4.3 min.", "r²SCAN+rVV10 single point, 4 runs (spin-polarised): from 18 s (10 atoms, 4×4×4 k-mesh) to 24 s (10 atoms, 64 k-points) on 4 vCPUs (AMD EPYC), summing to 87 s.", "r²SCAN+rVV10 single point with band energies, 3 runs (spin-polarised, cell with vacuum): from 52 s (30 atoms, 16 k-points, bands at 13 k-points) to 3.3 min (60 atoms, 8 k-points, bands at 17 k-points) on 16 vCPUs (AMD EPYC), summing to 6.7 min.", "r²SCAN+rVV10 single point with band energies (10 atoms, 36 k-points, bands at 1 k-point, spin-polarised): 12 s on 4 vCPUs (AMD EPYC).", "HSE06 single point with band energies (10 atoms, 36 k-points, bands at 3 k-points, spin-polarised): 35 s on 16 vCPUs (AMD EPYC).", "HSE06 single point, 3 runs (spin-polarised, cell with vacuum): from 2.7 min (20 atoms, 4 k-points) to 31 min (40 atoms, 4 k-points) on 16 vCPUs (AMD EPYC), summing to 42 min.", "Together these used 17 vCPU-hours.", "These runs were for 3 cuts of its faces together."]}}